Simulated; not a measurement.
{"formula": "La3AlCrS7", "space_group": "P2_1", "property": "surface energy and band edges", "of": {"face": "(0 0 1)", "termination": "S, with S at 0.54 Å and La at 0.96 Å beneath it as cut"}, "method": {"name": "r²SCAN on a slab, with HSE06 for the band edges that are marked so", "program": "dft", "known_error": "Magnets with a gap are untested, and on ten faces of other crystals ionisation energies were on average 0.8 eV too low in r²SCAN and 0.4 eV off in HSE06, and up to 1.7 and 1.1 too low."}, "notes": ["The slab was started in the crystal's magnetic order, and no other was tried at the face.", "The moments are sizes, for each element's outermost atoms, however deep those lie. Each is within a sphere whose radius is about 0.4 of its atom's shortest bond, so a change in that bond at the face changes the value by that alone.", "The cut breaks 12.8 La–S (2.87 to 3.04 Å) bonds per nm², for the two new faces together.", "The slab's atoms weren't shaken in DFT, so any distortion that orders the orbitals at the face may have been missed. In our tests with a U on six faces whose ions have a choice of orbitals, shaking lowered two surface energies, by 12 and 23%.", "The slab is bare and stoichiometric. A learned potential (PET-OMat) chose its cut and starting positions, from which r²SCAN relaxed it, with its middle held. A reconstruction may have been missed.", "The remaining notes are on the crystal's structure and ground state.", "r²SCAN can choose the wrong magnetic order, or give one to a crystal that really has none."], "caution": "The crystal's structure or ground state is in some doubt; see the notes after the results.", "structure": {"cell": {"a": 10.283, "b": 6.082, "c": 17.649, "beta": 90.1}, "sites": [["La", "2a", 0.0046, 0, 0.131], ["La", "2a", 0.0548, 0.4975, 0.3178], ["La", "2a", 0.2017, 0.4884, 0.5634], ["La", "2a", 0.3012, 0.9906, 0.9368], ["La", "2a", 0.4429, 0.9922, 0.1811], ["La", "2a", 0.4902, 0.4922, 0.3674], ["Al", "2a", 0.2483, 0.9126, 0.4178], ["Al", "2a", 0.2502, 0.4144, 0.0836], ["Cr", "2a", 0.2493, 0.2779, 0.7512], ["Cr", "2a", 0.2503, 0.7775, 0.7497], ["S", "2a", 0.0598, 0.4958, 0.7077], ["S", "2a", 0.0611, 0.7654, 0.4606], ["S", "2a", 0.0922, 0.9951, 0.8248], ["S", "2a", 0.0972, 0.2673, 0.0074], ["S", "2a", 0.218, 0.2694, 0.1996], ["S", "2a", 0.2233, 0.0322, 0.6392], ["S", "2a", 0.2473, 0.2773, 0.4169], ["S", "2a", 0.2471, 0.7785, 0.0834], ["S", "2a", 0.2801, 0.5316, 0.8617], ["S", "2a", 0.2818, 0.7684, 0.3022], ["S", "2a", 0.4057, 0.7684, 0.4911], ["S", "2a", 0.4098, 0.5579, 0.6786], ["S", "2a", 0.4379, 0.0584, 0.7941], ["S", "2a", 0.4391, 0.2697, 0.0425]], "relaxed_in": "r²SCAN", "starting_structure": "a calculated one from the Materials Project", "slab": {"atoms": 96, "thickness_A": 35.3, "surface_cell": {"a": 6.08, "b": 10.28, "gamma": 90.0}}}, "values": {"surface_energy_J_per_m2": 0.76, "ionisation_energy_eV": 4.63, "electron_affinity_eV": 3.92, "ionisation_energy_hse06_eV": 5.46, "electron_affinity_hse06_eV": 3.4, "gap_at_face_eV": 0.7, "tensile_surface_stress_averaged_over_directions_N_per_m": 1.3, "outer_atoms_move_out_from_slab_middle_A": {"S": -0.18}, "moment_within_spheres_of_topmost_atoms_μB": {"Cr": 3.24}, "their_moment_within_spheres_in_the_crystal_μB": {"Cr": 3.27}}, "ground_state": {"method": "r²SCAN", "program": "dft", "energy_above_hull_meV_per_atom": 0, "magnetic_order": "ferrimagnetic", "kind_of_order_is_decided_in_this_method": false}, "notes_on_the_results": {"notes": ["Another cut of this face gives 0.77 J/m².", "The remaining notes are on the crystal's structure and ground state.", "The crystal's relaxation began in space group P6_3 with 24 atoms in the primitive cell, and didn't keep that symmetry.", "The magnetic order is undecided, since the states that were compared may fill their orbitals differently. Its opposed Cr moments are equal, as in an antiferromagnet, and it counts as ferrimagnetic only because no symmetry relates their sites.", "Against the structure on which the magnetic orders were first compared, the lowest one's relaxation shifts atoms by up to 0.22 Å.", "Without a U, the gap in r²SCAN of a compound with moments on an open d shell can be several times too narrow."]}, "run_times": {"this_property": ["The learned potential PET-OMat, first guess at the structure, which DFT may not use (48 atoms): 14 s on 4 vCPUs (Intel Xeon).", "The learned potential PET-OMat, screening and relaxations of candidate slabs, 5 runs: from 2.4 min (at most 96 atoms, 1 face) to 9.5 min (at most 200 atoms, 5 faces) on 16 vCPUs (AMD EPYC), summing to 24 min.", "r²SCAN relaxation in a fixed cell, 8 runs (spin-polarised, cell with vacuum): from 3.3 min (96 atoms, 12 k-points, 5 steps) to 13 min (96 atoms, 8 k-points, 8 steps) on 16 vCPUs, summing to 49 min.", "r²SCAN relaxation in a fixed cell, 4 runs (144 atoms, 8 k-points, spin-polarised, cell with vacuum): from 4.1 min (6 steps) to 11 min (7 steps) on 32 vCPUs, summing to 24 min.", "r²SCAN single point, 20 runs (spin-polarised): from 18 s (48 atoms, 6 k-points, cell with vacuum) to 9.3 min (144 atoms, 10 k-points, cell with vacuum) on 16 vCPUs, summing to 49 min.", "r²SCAN single point (144 atoms, 10 k-points, spin-polarised, cell with vacuum): 2.5 min on 32 vCPUs (AMD EPYC).", "r²SCAN single point with band energies, 7 runs (spin-polarised): from 42 s (48 atoms, 6 k-points, bands at 1 k-point) to 20 min (144 atoms, 10 k-points, bands at 14 k-points, cell with vacuum) on 16 vCPUs (Intel Xeon), summing to 72 min.", "r²SCAN single point with band energies (144 atoms, 10 k-points, bands at 10 k-points, spin-polarised, cell with vacuum): 8.6 min on 32 vCPUs (AMD EPYC).", "HSE06 single point with band energies (48 atoms, 6 k-points, bands at 5 k-points, spin-polarised): 4.1 min on 32 vCPUs (Intel Xeon).", "HSE06 single point, 6 runs (spin-polarised, cell with vacuum): from 7.9 min (48 atoms, 6 k-points) to 26 min (96 atoms, 3 k-points) on 16 vCPUs, summing to 75 min.", "Together these used 92 vCPU-hours.", "These runs were for 6 cuts of its faces together."]}}